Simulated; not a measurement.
{"series": "On amorphous HfOF₂, one Hf atom takes one hfac after another", "what_changes": "their number", "about": "These values are gathered from the members' own records, and the series may have further members that aren't given here. A pair of members is compared in the methods that have both. The methods disagree on it if two put it in opposite orders, each by more than any stated margin, and it's otherwise too close to tell if one is within that margin. Signs are counted likewise. A percentage is null where the mean size is within the margin. Agreement between methods doesn't show that they're right.", "quantities": [{"quantity": "the energy to take up the last ligand from its acid, in eV", "methods_and_checks": ["A model of a step in thermal atomic layer etching. Materials and reagents are varied systematically, so this pair needn't be a known or workable etch. Each value is the energy of its equation's right side less the left, so a large positive one is a very unfavourable step. What isn't in square brackets is a gas. Each gas is the one written molecule, though some would condense or form dimers, as those of Al and Ga do strongly. Plane-wave PAW DFT, with no zero-point terms. Learned potentials proposed the structures, r²SCAN+rVV10 converged them, and any other method is a single point on those. RPBE has no dispersion term, so can put a state that dispersion binds, as it does a large adsorbed molecule, far too high. This sort missed our check against the temperatures at which chlorosilanes and TiCl₄ begin to etch fluoride powders, which tests only an order. Over 17 cases, the energy of an atom's whole removal from one flat face in r²SCAN+rVV10 put 28 of 38 like pairs (74%) in the measured order, where the mark was 75% and chance gives 50%. Those cases rest on seven slabs, and no other ligand or sort of surface was tested. With two or more ligands on the atom, one search alone can miss a far lower form. "], "members": [{"member": "1", "note": "[surface] + Hhfac → [Hf with 1 hfac] + HF. It starts from a rebuilt surface, 0.24 eV below the prepared one in r²SCAN+rVV10, in which the Hf atom has moved 2.1 Å and has 6 F and 1 O as neighbours. With 1 hfac, 1 of the surface's own F has gone to a new site, and that state's energy includes this, on which the methods can differ much. hfac is hexafluoroacetylacetonate. Its own record lists a doubt.", "r²SCAN+rVV10": -0.41, "HSE06-D3(BJ)": -0.45, "rev-vdW-DF2": -0.32, "RPBE": 0.06, "ωB97M-V": -0.45}, {"member": "2", "note": "[Hf with 1 hfac] + Hhfac → [Hf with 2 hfac] + HF. It starts from a rebuilt surface, 0.24 eV below the prepared one in r²SCAN+rVV10, in which the Hf atom has moved 2.1 Å and has 6 F and 1 O as neighbours. With 1 hfac, 1 of the surface's own F has gone to a new site, and that state's energy includes this, on which the methods can differ much. With 2 hfac, 1 of the surface's own F has gone to a new site, and that state's energy includes this, on which the methods can differ much. hfac is hexafluoroacetylacetonate. Its own record lists a doubt.", "r²SCAN+rVV10": -0.46, "HSE06-D3(BJ)": -0.37, "rev-vdW-DF2": -0.26, "ωB97M-V": -0.55}, {"member": "3", "note": "[Hf with 2 hfac] + Hhfac → [Hf with 3 hfac] + HF. It starts from a rebuilt surface, 0.24 eV below the prepared one in r²SCAN+rVV10, in which the Hf atom has moved 2.1 Å and has 6 F and 1 O as neighbours. With 2 hfac, 1 of the surface's own F has gone to a new site, and that state's energy includes this, on which the methods can differ much. With 3 hfac, the Hf atom has moved 2.4 Å from its place in the rebuilt surface. hfac is hexafluoroacetylacetonate. By a learned potential, the surface with 3 hfac on its Hf atom and 3 F fewer is metastable by about 0.9 eV. Its own record lists a doubt.", "HSE06-D3(BJ)": 0.84, "rev-vdW-DF2": 0.86, "RPBE": 2.93, "ωB97M-V": 0.4}, {"member": "4", "note": "[Hf with 3 hfac] + Hhfac → [Hf with 4 hfac] + HF. It starts from a rebuilt surface, 0.24 eV below the prepared one in r²SCAN+rVV10, in which the Hf atom has moved 2.1 Å and has 6 F and 1 O as neighbours. With 3 hfac, the Hf atom has moved 2.4 Å from its place in the rebuilt surface. With 4 hfac, the Hf atom has moved 4.8 Å from its place in the rebuilt surface, and is already partly removed. hfac is hexafluoroacetylacetonate. By a learned potential, the surface with 3 hfac on its Hf atom and 3 F fewer is metastable by about 0.9 eV. Its own record lists a doubt.", "r²SCAN+rVV10": 0.63, "HSE06-D3(BJ)": 0.7, "rev-vdW-DF2": 0.46, "RPBE": 0.4, "ωB97M-V": 0.6}]}, {"quantity": "the energy for the atom to leave with its ligands, in eV", "methods_and_checks": ["A model of a step in thermal atomic layer etching. Materials and reagents are varied systematically, so this pair needn't be a known or workable etch. Each value is the energy of its equation's right side less the left, so a large positive one is a very unfavourable step. What isn't in square brackets is a gas. Each gas is the one written molecule, though some would condense or form dimers, as those of Al and Ga do strongly. Plane-wave PAW DFT, with no zero-point terms. Learned potentials proposed the structures, r²SCAN+rVV10 converged them, and any other method is a single point on those. RPBE has no dispersion term, so can put a state that dispersion binds, as it does a large adsorbed molecule, far too high. This sort missed our check against the temperatures at which chlorosilanes and TiCl₄ begin to etch fluoride powders, which tests only an order. Over 17 cases, the energy of an atom's whole removal from one flat face in r²SCAN+rVV10 put 28 of 38 like pairs (74%) in the measured order, where the mark was 75% and chance gives 50%. Those cases rest on seven slabs, and no other ligand or sort of surface was tested. With two or more ligands on the atom, one search alone can miss a far lower form. "], "members": [{"member": "1", "note": "[Hf with 1 hfac] → [vacancy] + HfF₃(hfac). It starts from a rebuilt surface, 0.24 eV below the prepared one in r²SCAN+rVV10, in which the Hf atom has moved 2.1 Å and has 6 F and 1 O as neighbours. With 1 hfac, 1 of the surface's own F has gone to a new site, and that state's energy includes this, on which the methods can differ much. Its own record lists a doubt.", "r²SCAN+rVV10": 3.47, "HSE06-D3(BJ)": 2.98, "rev-vdW-DF2": 2.56, "ωB97M-V": 3.56}, {"member": "2", "note": "[Hf with 2 hfac] → [vacancy] + HfF₂(hfac)₂. It starts from a rebuilt surface, 0.24 eV below the prepared one in r²SCAN+rVV10, in which the Hf atom has moved 2.1 Å and has 6 F and 1 O as neighbours. With 2 hfac, 1 of the surface's own F has gone to a new site, and that state's energy includes this, on which the methods can differ much. Its own record lists a doubt.", "r²SCAN+rVV10": 3.54, "HSE06-D3(BJ)": 3.02, "rev-vdW-DF2": 2.54, "RPBE": -0.27, "ωB97M-V": 3.65}, {"member": "3", "note": "[Hf with 3 hfac] → [vacancy] + HfF(hfac)₃. It starts from a rebuilt surface, 0.24 eV below the prepared one in r²SCAN+rVV10, in which the Hf atom has moved 2.1 Å and has 6 F and 1 O as neighbours. With 3 hfac, the Hf atom has moved 2.4 Å from its place in the rebuilt surface. By a learned potential, the surface with 3 hfac on its Hf atom and 3 F fewer is metastable by about 0.9 eV. Its own record lists a doubt.", "r²SCAN+rVV10": 3.04, "HSE06-D3(BJ)": 2.17, "rev-vdW-DF2": 1.71, "RPBE": -2.7, "ωB97M-V": 3.12}, {"member": "4", "note": "[Hf with 4 hfac] → [vacancy] + Hf(hfac)₄. It starts from a rebuilt surface, 0.24 eV below the prepared one in r²SCAN+rVV10, in which the Hf atom has moved 2.1 Å and has 6 F and 1 O as neighbours. With 4 hfac, the Hf atom has moved 4.8 Å from its place in the rebuilt surface, and is already partly removed. By a learned potential, the surface with 4 hfac on its Hf atom and 4 F fewer is metastable by about 0.6 eV. Its own record lists a doubt.", "r²SCAN+rVV10": 2.29, "HSE06-D3(BJ)": 1.4, "rev-vdW-DF2": 1.21, "RPBE": -2.62, "ωB97M-V": 2.31}]}, {"quantity": "the energy of the whole removal from this site, in eV", "methods_and_checks": ["A model of a step in thermal atomic layer etching. Materials and reagents are varied systematically, so this pair needn't be a known or workable etch. Each value is the energy of its equation's right side less the left, so a large positive one is a very unfavourable step. What isn't in square brackets is a gas. Each gas is the one written molecule, though some would condense or form dimers, as those of Al and Ga do strongly. Plane-wave PAW DFT, with no zero-point terms. Learned potentials proposed the structures, r²SCAN+rVV10 converged them, and any other method is a single point on those. RPBE has no dispersion term, so can put a state that dispersion binds, as it does a large adsorbed molecule, far too high. This sort missed our check against the temperatures at which chlorosilanes and TiCl₄ begin to etch fluoride powders, which tests only an order. Over 17 cases, the energy of an atom's whole removal from one flat face in r²SCAN+rVV10 put 28 of 38 like pairs (74%) in the measured order, where the mark was 75% and chance gives 50%. Those cases rest on seven slabs, and no other ligand or sort of surface was tested. With two or more ligands on the atom, one search alone can miss a far lower form. "], "members": [{"member": "1", "note": "[surface] + Hhfac → [vacancy] + HfF₃(hfac) + HF. It starts from a rebuilt surface, 0.24 eV below the prepared one in r²SCAN+rVV10, in which the Hf atom has moved 2.1 Å and has 6 F and 1 O as neighbours. Its own record lists a doubt.", "r²SCAN+rVV10": 3.06, "HSE06-D3(BJ)": 2.53, "rev-vdW-DF2": 2.24, "ωB97M-V": 3.11}, {"member": "2", "note": "[surface] + 2 Hhfac → [vacancy] + HfF₂(hfac)₂ + 2 HF. It starts from a rebuilt surface, 0.24 eV below the prepared one in r²SCAN+rVV10, in which the Hf atom has moved 2.1 Å and has 6 F and 1 O as neighbours. Its own record lists a doubt.", "r²SCAN+rVV10": 2.66, "HSE06-D3(BJ)": 2.2, "rev-vdW-DF2": 1.96, "ωB97M-V": 2.65}, {"member": "3", "note": "[surface] + 3 Hhfac → [vacancy] + HfF(hfac)₃ + 3 HF. It starts from a rebuilt surface, 0.24 eV below the prepared one in r²SCAN+rVV10, in which the Hf atom has moved 2.1 Å and has 6 F and 1 O as neighbours. Its own record lists a doubt.", "r²SCAN+rVV10": 2.58, "HSE06-D3(BJ)": 2.19, "rev-vdW-DF2": 1.99, "ωB97M-V": 2.52}, {"member": "4", "note": "[surface] + 4 Hhfac → [vacancy] + Hf(hfac)₄ + 4 HF. It starts from a rebuilt surface, 0.24 eV below the prepared one in r²SCAN+rVV10, in which the Hf atom has moved 2.1 Å and has 6 F and 1 O as neighbours. Its own record lists a doubt.", "r²SCAN+rVV10": 2.46, "HSE06-D3(BJ)": 2.12, "rev-vdW-DF2": 1.95, "ωB97M-V": 2.31}]}]}